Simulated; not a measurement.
{"material": "monolayer PtS₂ on Pd(110)", "family": "contacts to monolayer semiconductors", "design": {"channel": "PtS2", "contact": "Pd", "face": "(110)"}, "system": "monolayer PtS₂ on Pd(110)", "channel": "PtS₂", "contact": "Pd", "contact_structure": "fcc", "contact_face": "(110)", "method": "One unstrained sheet on a slab of the contact, relaxed in r²SCAN+rVV10 by our DFT code, with 0.1 eV of Gaussian smearing, from a structure that the learned potential PET-MAD had chosen and relaxed. The Fermi level and the electrostatic potential are from r²SCAN+rVV10 single points in our DFT code. The work of separation is from r²SCAN+rVV10 single points on the whole and its two parts, in our DFT code. The free sheet's HSE06 band edges, from our DFT code, with corrections for spin–orbit coupling and the k-mesh from r²SCAN+rVV10 in VASP 6.6.1 (our patched build), are placed by the electrostatic potential at the sheet's innermost atoms. The values are the cells' weighted mean. The sheet can shift the work function even of this contact's underside, so that is taken from a single point on each bare slab, with the contact's atoms left in place, in r²SCAN+rVV10 in our DFT code. The change in the vacuum level is counted from that bare underside too, so it includes any change that the sheet makes by moving the contact's top atoms.", "check_against_measurements": {"summary": "Against published spectra of 18 monolayers on clean conductors (such as those of Bruix et al.), hole barriers were 0.20 eV off (root mean square, and 0.64 at worst), and the change from one channel to another 0.13 eV off, while three monolayer transistors' electron barriers (Xing et al. and Liu et al.) were 0.16 to 0.63 eV under the calculated ones. The change from one contact to another is much less sure: in those spectra it was 0.23 eV off, no better than predicting no change (0.20), and in devices, mostly of thicker flakes that were calculated as one sheet, it was 0.34 eV off against 0.42, a gain that rests on one laboratory's series, with only 5 of 14 large calculated changes measured at half their size or more. One more measured contact gave no result, as its relaxation didn't settle. A later comparison, with one spectrum each of MoSSe, WSSe, PtTe₂, phosphorene, arsenene and PbI₂ (such as that of Sakano et al.), was worse: their hole barriers were 0.38 eV off (0.73 for phosphorene), and a change of channel 0.41 eV, against 0.73 for predicting none. Beyond those, only the dichalcogenides of Mo and W, PtSe₂, InSe and GaSe were compared. The other properties, the metallic compounds and most of the other contacts weren't.", "properties": {"electron barrier": {"bar": "missed, with an error of 0.23 eV in a change of contact in spectra, against 0.20 for predicting no change, though it met the bar in devices and, over all the spectra, for a change of channel", "least_change_taken_as_resolved": "0.45 eV"}, "hole barrier": {"bar": "missed, with an error of 0.23 eV in a change of contact in spectra, against 0.20 for predicting no change, though it met the bar in devices and, over all the spectra, for a change of channel", "least_change_taken_as_resolved": "0.45 eV"}}, "failed": {"a barrier's change between two contacts, against spectra": "an error in a change of 0.23 eV, against a bar of 0.40 and 0.20 for predicting no change, though it beat that against devices"}}, "limits": "This is an ideal, clean and static contact to an undoped sheet, unlike a metal that is evaporated straight onto one. The free sheet's edges are moved rigidly, which leaves out the contact's screening of the gap and the mixing of their states. Barriers read from transistors can be far lower. Only pure Fe, Co and Ni have spin, and no charge density wave is looked for, though a contact's free top layer can relax into one. A thin slab's work function and the change in its vacuum level swing with its thickness, and the sheet can settle differently on each slab. Here the two slabs' changes are 0.15 eV apart (3.1% of the work function).", "caution": "Some of these results are doubtful; see the notes after them.", "definitions": "The electron barrier is the sheet's conduction edge less the Fermi level, and the hole barrier the Fermi level less its valence edge. The spacing is between the two facing planes of atoms. The work of separation parts the two without letting either relax.", "free_sheet": {"structure": "1T", "lattice_A": [3.523, 3.523], "ionisation_energy_eV": 6.964, "electron_affinity_eV": 4.313}, "values": {"electron_barrier_eV": 1.208, "hole_barrier_eV": 1.442, "work_function_of_slab_underside_eV": 4.876, "vacuum_level_change_on_adding_sheet_eV": 0.527, "rigid_work_of_separation_J_per_m2": 1.849, "spacing_between_outer_planes_A": 1.953}, "cells": [{"contact_thickness": "6 planes", "contact_strains": [0.0302, -0.0244], "area_A2": 86.0, "weight": 0.5, "values": {"electron_barrier_eV": 1.217, "hole_barrier_eV": 1.433, "work_function_of_slab_underside_eV": 4.809, "vacuum_level_change_on_adding_sheet_eV": 0.603, "rigid_work_of_separation_J_per_m2": 1.883, "spacing_between_outer_planes_A": 1.962}, "largest_force_eV_per_A": 0.028, "structure_from_learned_potential": {"cell_A": [[-1.762, 9.154, 0.0], [-8.808, -3.051, 0.0], [0.0, 0.0, 25.38]], "symbols": ["Pt", "S", "S", "Pt", "S", "S", "Pt", "S", "S", "Pt", "S", "S", "Pt", "S", "S", "Pt", "S", "S", "Pt", "S", "S", "Pt", "S", "S", "Pd", "Pd", "Pd", "Pd", "Pd", "Pd", "Pd", "Pd", "Pd", "Pd", "Pd", "Pd", "Pd", "Pd", "Pd", "Pd", "Pd", "Pd", "Pd", "Pd", "Pd", "Pd", "Pd", "Pd", "Pd", "Pd", "Pd", "Pd", "Pd", "Pd", "Pd", "Pd", "Pd", "Pd", "Pd", "Pd", "Pd", "Pd", "Pd", "Pd", "Pd", "Pd", "Pd", "Pd", "Pd", "Pd", "Pd", "Pd"], "positions_A": [[-13.074, 6.088, 17.092], [-13.066, 8.113, 18.371], [-11.314, 7.07, 15.795], [-14.855, 9.15, 17.133], [-14.858, 11.201, 18.38], [-13.122, 10.143, 15.892], [-9.557, 6.078, 17.029], [-9.543, 8.101, 18.303], [-7.721, 7.148, 15.761], [-11.316, 9.126, 17.062], [-11.326, 11.16, 18.323], [-9.536, 10.102, 15.773], [-13.098, 12.197, 17.08], [-13.065, 14.228, 18.32], [-11.368, 13.2, 15.736], [-6.039, 6.102, 17.098], [-6.032, 8.135, 18.372], [-4.319, 7.154, 15.742], [-7.783, 9.137, 17.077], [-7.839, 11.175, 18.354], [-6.013, 10.191, 15.904], [-9.589, 12.181, 17.057], [-9.584, 14.229, 18.317], [-7.842, 13.241, 15.841], [-4.359, -1.612, 13.936], [-8.181, -0.335, 13.846], [-0.053, 0.098, 13.797], [-3.766, 1.132, 13.739], [-7.458, 2.261, 13.876], [-3.068, 3.835, 13.743], [-6.755, 4.862, 13.793], [-2.505, 6.588, 14.012], [-4.586, 5.73, 12.457], [-6.571, -2.309, 12.503], [-9.072, 4.22, 12.523], [-2.231, -0.768, 12.466], [-5.955, 0.336, 12.48], [-1.542, 1.93, 12.436], [-5.286, 3.03, 12.436], [-0.878, 4.636, 12.478], [-3.083, 3.814, 11.1], [-6.826, 4.958, 11.1], [-7.487, 2.288, 11.1], [-2.422, 6.484, 11.1], [-4.404, -1.526, 11.1], [0.0, 0.0, 11.1], [-3.744, 1.144, 11.1], [-8.148, -0.381, 11.1], [-1.541, 1.907, 9.7], [-5.285, 3.051, 9.7], [-5.946, 0.381, 9.7], [-0.881, 4.577, 9.7], [-4.624, 5.721, 9.7], [-9.028, 4.196, 9.7], [-2.202, -0.763, 9.7], [-6.606, -2.288, 9.7], [0.0, 0.0, 8.275], [-3.744, 1.144, 8.275], [-4.404, -1.526, 8.275], [-8.148, -0.381, 8.275], [-3.083, 3.814, 8.275], [-7.487, 2.288, 8.275], [-2.422, 6.484, 8.275], [-6.826, 4.958, 8.275], [-9.028, 4.196, 7.0], [-2.202, -0.763, 7.0], [-4.624, 5.721, 7.0], [-6.606, -2.288, 7.0], [-1.541, 1.907, 7.0], [-5.946, 0.381, 7.0], [-0.881, 4.577, 7.0], [-5.285, 3.051, 7.0]]}, "structure_after_dft": {"cell_A": [[-1.762, 9.154, 0.0], [-8.808, -3.051, 0.0], [0.0, 0.0, 25.38]], "symbols": ["Pt", "S", "S", "Pt", "S", "S", "Pt", "S", "S", "Pt", "S", "S", "Pt", "S", "S", "Pt", "S", "S", "Pt", "S", "S", "Pt", "S", "S", "Pd", "Pd", "Pd", "Pd", "Pd", "Pd", "Pd", "Pd", "Pd", "Pd", "Pd", "Pd", "Pd", "Pd", "Pd", "Pd", "Pd", "Pd", "Pd", "Pd", "Pd", "Pd", "Pd", "Pd", "Pd", "Pd", "Pd", "Pd", "Pd", "Pd", "Pd", "Pd", "Pd", "Pd", "Pd", "Pd", "Pd", "Pd", "Pd", "Pd", "Pd", "Pd", "Pd", "Pd", "Pd", "Pd", "Pd", "Pd"], "positions_A": [[-13.08, 6.082, 17.084], [-13.07, 8.104, 18.354], [-11.319, 7.077, 15.783], [-14.859, 9.142, 17.121], [-14.868, 11.194, 18.36], [-13.131, 10.14, 15.88], [-9.568, 6.085, 17.026], [-9.546, 8.098, 18.282], [-7.719, 7.142, 15.745], [-11.321, 9.128, 17.058], [-11.323, 11.153, 18.316], [-9.543, 10.102, 15.754], [-13.11, 12.193, 17.081], [-13.078, 14.218, 18.305], [-11.381, 13.195, 15.735], [-6.045, 6.089, 17.09], [-6.036, 8.12, 18.342], [-4.326, 7.142, 15.73], [-7.787, 9.139, 17.062], [-7.84, 11.164, 18.335], [-6.006, 10.181, 15.885], [-9.594, 12.175, 17.056], [-9.604, 14.23, 18.304], [-7.859, 13.23, 15.829], [-4.366, -1.598, 13.924], [-8.156, -0.345, 13.822], [-0.037, 0.089, 13.801], [-3.786, 1.151, 13.725], [-7.453, 2.256, 13.86], [-3.052, 3.843, 13.727], [-6.77, 4.882, 13.801], [-2.472, 6.591, 13.987], [-4.591, 5.732, 12.467], [-6.574, -2.306, 12.49], [-9.057, 4.218, 12.504], [-2.221, -0.765, 12.467], [-5.957, 0.346, 12.448], [-1.542, 1.922, 12.441], [-5.293, 3.048, 12.434], [-0.868, 4.63, 12.46], [-3.083, 3.814, 11.08], [-6.826, 4.958, 11.08], [-7.487, 2.288, 11.08], [-2.422, 6.484, 11.08], [-4.404, -1.526, 11.08], [0.0, 0.0, 11.08], [-3.744, 1.144, 11.08], [-8.148, -0.381, 11.08], [-1.541, 1.907, 9.717], [-5.285, 3.051, 9.717], [-5.946, 0.381, 9.717], [-0.881, 4.577, 9.717], [-4.624, 5.721, 9.717], [-9.028, 4.196, 9.717], [-2.202, -0.763, 9.717], [-6.606, -2.288, 9.717], [0.0, 0.0, 8.289], [-3.744, 1.144, 8.289], [-4.404, -1.526, 8.289], [-8.148, -0.381, 8.289], [-3.083, 3.814, 8.289], [-7.487, 2.288, 8.289], [-2.422, 6.484, 8.289], [-6.826, 4.958, 8.289], [-9.028, 4.196, 7.037], [-2.202, -0.763, 7.037], [-4.624, 5.721, 7.037], [-6.606, -2.288, 7.037], [-1.541, 1.907, 7.037], [-5.946, 0.381, 7.037], [-0.881, 4.577, 7.037], [-5.285, 3.051, 7.037]]}}, {"contact_thickness": "7 planes", "contact_strains": [0.0302, -0.0244], "area_A2": 86.0, "weight": 0.5, "values": {"electron_barrier_eV": 1.199, "hole_barrier_eV": 1.451, "work_function_of_slab_underside_eV": 4.942, "vacuum_level_change_on_adding_sheet_eV": 0.452, "rigid_work_of_separation_J_per_m2": 1.815, "spacing_between_outer_planes_A": 1.943}, "largest_force_eV_per_A": 0.03, "structure_from_learned_potential": {"cell_A": [[-1.762, 9.154, 0.0], [-8.808, -3.051, 0.0], [0.0, 0.0, 26.768]], "symbols": ["Pt", "S", "S", "Pt", "S", "S", "Pt", "S", "S", "Pt", "S", "S", "Pt", "S", "S", "Pt", "S", "S", "Pt", "S", "S", "Pt", "S", "S", "Pd", "Pd", "Pd", "Pd", "Pd", "Pd", "Pd", "Pd", "Pd", "Pd", "Pd", "Pd", "Pd", "Pd", "Pd", "Pd", "Pd", "Pd", "Pd", "Pd", "Pd", "Pd", "Pd", "Pd", "Pd", "Pd", "Pd", "Pd", "Pd", "Pd", "Pd", "Pd", "Pd", "Pd", "Pd", "Pd", "Pd", "Pd", "Pd", "Pd", "Pd", "Pd", "Pd", "Pd", "Pd", "Pd", "Pd", "Pd", "Pd", "Pd", "Pd", "Pd", "Pd", "Pd", "Pd", "Pd"], "positions_A": [[-11.105, 1.916, 18.484], [-11.098, 3.948, 19.759], [-9.386, 2.966, 17.129], [-12.85, 4.951, 18.468], [-12.906, 6.989, 19.745], [-11.082, 6.004, 17.293], [-7.595, 1.908, 18.466], [-7.563, 3.939, 19.705], [-5.863, 2.911, 17.122], [-9.333, 4.952, 18.478], [-9.323, 6.976, 19.76], [-7.574, 5.938, 17.18], [-11.113, 8.015, 18.523], [-11.116, 10.067, 19.768], [-9.379, 9.006, 17.28], [-4.085, 1.892, 18.447], [-4.082, 3.942, 19.705], [-2.337, 2.95, 17.23], [-5.816, 4.944, 18.416], [-5.802, 6.965, 19.693], [-3.981, 6.014, 17.15], [-7.574, 7.99, 18.451], [-7.585, 10.026, 19.712], [-5.795, 8.968, 17.165], [-4.437, -1.483, 15.24], [-8.139, -0.365, 15.132], [-0.018, -0.01, 15.128], [-3.719, 1.124, 15.265], [-7.568, 2.384, 15.401], [-3.023, 3.731, 15.185], [-6.865, 5.043, 15.192], [-2.377, 6.406, 15.324], [-4.589, 5.703, 13.899], [-6.602, -2.27, 13.837], [-9.054, 4.189, 13.866], [-2.212, -0.806, 13.88], [-5.944, 0.439, 13.878], [-1.546, 1.888, 13.836], [-5.33, 3.076, 13.918], [-0.843, 4.586, 13.857], [-3.083, 3.814, 12.479], [-6.826, 4.958, 12.479], [-7.487, 2.288, 12.479], [-2.422, 6.484, 12.479], [-4.404, -1.526, 12.479], [0.0, 0.0, 12.479], [-3.744, 1.144, 12.479], [-8.148, -0.381, 12.479], [-1.541, 1.907, 11.096], [-5.285, 3.051, 11.096], [-5.946, 0.381, 11.096], [-0.881, 4.577, 11.096], [-4.624, 5.721, 11.096], [-9.028, 4.196, 11.096], [-2.202, -0.763, 11.096], [-6.606, -2.288, 11.096], [0.0, 0.0, 9.706], [-3.744, 1.144, 9.706], [-4.404, -1.526, 9.706], [-8.148, -0.381, 9.706], [-3.083, 3.814, 9.706], [-7.487, 2.288, 9.706], [-2.422, 6.484, 9.706], [-6.826, 4.958, 9.706], [-9.028, 4.196, 8.282], [-2.202, -0.763, 8.282], [-4.624, 5.721, 8.282], [-6.606, -2.288, 8.282], [-1.541, 1.907, 8.282], [-5.946, 0.381, 8.282], [-0.881, 4.577, 8.282], [-5.285, 3.051, 8.282], [-7.487, 2.288, 7.0], [-2.422, 6.484, 7.0], [-3.083, 3.814, 7.0], [-6.826, 4.958, 7.0], [0.0, 0.0, 7.0], [-4.404, -1.526, 7.0], [-8.148, -0.381, 7.0], [-3.744, 1.144, 7.0]]}, "structure_after_dft": {"cell_A": [[-1.762, 9.154, 0.0], [-8.808, -3.051, 0.0], [0.0, 0.0, 26.768]], "symbols": ["Pt", "S", "S", "Pt", "S", "S", "Pt", "S", "S", "Pt", "S", "S", "Pt", "S", "S", "Pt", "S", "S", "Pt", "S", "S", "Pt", "S", "S", "Pd", "Pd", "Pd", "Pd", "Pd", "Pd", "Pd", "Pd", "Pd", "Pd", "Pd", "Pd", "Pd", "Pd", "Pd", "Pd", "Pd", "Pd", "Pd", "Pd", "Pd", "Pd", "Pd", "Pd", "Pd", "Pd", "Pd", "Pd", "Pd", "Pd", "Pd", "Pd", "Pd", "Pd", "Pd", "Pd", "Pd", "Pd", "Pd", "Pd", "Pd", "Pd", "Pd", "Pd", "Pd", "Pd", "Pd", "Pd", "Pd", "Pd", "Pd", "Pd", "Pd", "Pd", "Pd", "Pd"], "positions_A": [[-11.111, 1.9, 18.466], [-11.103, 3.93, 19.72], [-9.396, 2.958, 17.105], [-12.852, 4.949, 18.44], [-12.905, 6.977, 19.713], [-11.073, 5.993, 17.267], [-7.603, 1.903, 18.454], [-7.575, 3.927, 19.68], [-5.875, 2.908, 17.104], [-9.337, 4.946, 18.462], [-9.325, 6.967, 19.735], [-7.577, 5.943, 17.157], [-11.114, 8.005, 18.5], [-11.123, 10.06, 19.735], [-9.385, 9.001, 17.26], [-4.088, 1.884, 18.428], [-4.101, 3.938, 19.678], [-2.351, 2.936, 17.204], [-5.825, 4.947, 18.401], [-5.804, 6.96, 19.662], [-3.979, 6.004, 17.121], [-7.577, 7.99, 18.436], [-7.58, 10.022, 19.692], [-5.801, 8.96, 17.133], [-4.419, -1.495, 15.225], [-8.124, -0.357, 15.116], [-0.036, 0.005, 15.115], [-3.712, 1.127, 15.265], [-7.541, 2.381, 15.383], [-3.033, 3.757, 15.19], [-6.852, 5.029, 15.194], [-2.377, 6.421, 15.316], [-4.593, 5.712, 13.878], [-6.605, -2.275, 13.833], [-9.044, 4.193, 13.853], [-2.216, -0.788, 13.839], [-5.933, 0.429, 13.848], [-1.552, 1.904, 13.826], [-5.312, 3.07, 13.892], [-0.849, 4.585, 13.852], [-3.083, 3.814, 12.469], [-6.826, 4.958, 12.469], [-7.487, 2.288, 12.469], [-2.422, 6.484, 12.469], [-4.404, -1.526, 12.469], [0.0, 0.0, 12.469], [-3.744, 1.144, 12.469], [-8.148, -0.381, 12.469], [-1.541, 1.907, 11.094], [-5.285, 3.051, 11.094], [-5.946, 0.381, 11.094], [-0.881, 4.577, 11.094], [-4.624, 5.721, 11.094], [-9.028, 4.196, 11.094], [-2.202, -0.763, 11.094], [-6.606, -2.288, 11.094], [0.0, 0.0, 9.724], [-3.744, 1.144, 9.724], [-4.404, -1.526, 9.724], [-8.148, -0.381, 9.724], [-3.083, 3.814, 9.724], [-7.487, 2.288, 9.724], [-2.422, 6.484, 9.724], [-6.826, 4.958, 9.724], [-9.028, 4.196, 8.306], [-2.202, -0.763, 8.306], [-4.624, 5.721, 8.306], [-6.606, -2.288, 8.306], [-1.541, 1.907, 8.306], [-5.946, 0.381, 8.306], [-0.881, 4.577, 8.306], [-5.285, 3.051, 8.306], [-7.487, 2.288, 7.047], [-2.422, 6.484, 7.047], [-3.083, 3.814, 7.047], [-6.826, 4.958, 7.047], [0.0, 0.0, 7.047], [-4.404, -1.526, 7.047], [-8.148, -0.381, 7.047], [-3.744, 1.144, 7.047]]}}], "notes_on_the_results": {"notes": ["the sheet is chemically bound, by over 1 J/m², so mixed states may lie in its gap, and the barriers only say where the free sheet's edges would lie"]}, "run_times": ["starting structure from the learned potential PET-MAD, 2 runs (72 to 80 atoms): 52 to 72 s each on 16 vCPUs (AMD EPYC).", "r²SCAN+rVV10 relaxation in our DFT code, 2 runs (72 to 80 atoms): 220 to 321 s each on 16 vCPUs (AMD EPYC).", "r²SCAN+rVV10 single point in our DFT code, 2 runs (72 to 80 atoms): 91 to 116 s each on 60 vCPUs (AMD EPYC).", "r²SCAN+rVV10 single points on the whole and its two parts in our DFT code (72 atoms): 308 s on 16 vCPUs (AMD EPYC).", "r²SCAN+rVV10 single points on the whole and its two parts in our DFT code (80 atoms): 160 s on 16 vCPUs (Intel Xeon).", "single point in r²SCAN+rVV10, in our DFT code, 2 runs (48 to 56 atoms): 48 to 73 s each on 16 vCPUs (AMD EPYC, Intel Xeon)."]}